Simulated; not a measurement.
{"formula": "Rb2SrF4", "space_group": "Pbca", "property": "Bader charges", "method": {"name": "r²SCAN, with Bader's analysis of the density", "program": "our DFT code", "known_error": "In our tests on over 100 crystals, our DFT code's and VASP's mean charges of an element differed by 0.01 e in the median, and by about 0.3 e at most, in perchlorates, where our DFT code's match a calculation with all the electrons."}, "notes": ["A Bader charge is not an oxidation state: in a salt it's usually smaller, and in an alloy it also counts how the atoms share the space.", "Our own script averages the atoms' charges, and gives any maximum of the density on a bond between two like atoms of a non-metal or metalloid to those atoms.", "The remaining notes are on the crystal's structure and ground state.", "The gap of a halide in r²SCAN is typically 25 to 35% too narrow, by our tests."], "structure": {"cell": {"a": 6.572, "b": 6.649, "c": 14.15}, "sites": [["Rb", "8c", 0.0072, 0.0446, 0.3468], ["Sr", "4a", 0, 0, 0], ["F", "8c", 0.0795, 0.0367, 0.8359], ["F", "8c", 0.2064, 0.2074, 0.5275]], "relaxed_in": "r²SCAN", "starting_structure": "a calculated one from the Alexandria database"}, "values": {"mean_charges_e": {"Rb": 0.9, "Sr": 1.69, "F": -0.87}, "mean_basin_volumes_Å3": {"Rb": 27.9, "Sr": 16.8, "F": 19.3}}, "ground_state": {"method": "r²SCAN", "program": "our DFT code", "energy_above_hull_meV_per_atom": 49, "magnetic_order": "none"}, "notes_on_the_results": {"notes": ["The basins leave out 3% of the cell, where the density is under 0.001 electrons per bohr³."]}, "run_times": {"this_property": ["Our DFT code, r²SCAN single point with Bader charges (28 atoms, 64 k-points): 17 s on 16 vCPUs (Intel Xeon)."]}}